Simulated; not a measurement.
{"formula": "Nd3BeCrS7", "space_group": "P6_3", "property": "surface energy and band edges", "of": {"face": "(1 1 -2 2)", "terminations": ["S (out of NdS), with half a plane of S at 0.24 Å, S (out of NdS) at 0.91 Å, NdS3 (out of NdS4) at 1.09 Å, NdCr2 (out of NdCr2S) at 1.38 Å, S at 1.79 Å, S (out of Be2S) at 1.91 Å, Nd (out of NdS) at 2.10 Å and NdS at 2.57 Å beneath it as cut", "S, with S (out of NdS) at 0.15 Å, 2 Be (out of Be2S) at 0.30 Å, S (out of NdCr2S) at 0.81 Å, S (out of NdS4) at 1.11 Å, Nd (out of NdS) at 1.26 Å, Nd at 1.49 Å, S at 1.77 Å, half a plane of S at 1.92 Å, Nd (out of NdS) at 2.21 Å and S at 2.59 Å beneath it as cut"]}, "method": {"name": "r²SCAN on a slab", "program": "our DFT code"}, "notes": ["The cut isn't flat, but goes round some atoms.", "The slab's two sides differ, so its energy and stress are their means, and any pair of numbers is in the order of the terminations.", "The slab is bare and stoichiometric. A learned potential (PET-OMat) chose its cut.", "The remaining notes are on the crystal's structure and ground state.", "Nd is calculated as trivalent, with its 4f electrons held in the core, so their moment and levels are left out. Its PAW file is pslibrary's, regenerated with an added f projector that was set by agreement with VASP.", "r²SCAN can choose the wrong magnetic order, or give one to a crystal that really has none."], "caution": "Some of these results are doubtful; see the notes after them.", "structure": {"cell": {"a": 9.897, "c": 6.065}, "sites": [["Nd", "6c", 0.1518, 0.3926, 0], ["Be", "2b", "1/3", "2/3", 0.4134], ["Cr", "2a", 0, 0, 0.3169], ["S", "2b", "1/3", "2/3", 0.76], ["S", "6c", 0.0873, 0.22, 0.5725], ["S", "6c", 0.1056, 0.5823, 0.2858]], "relaxed_in": "r²SCAN", "starting_structure": "a calculated one from the Materials Project", "slab": {"atoms": 144, "thickness_A": 15.5, "surface_cell": {"a": 11.61, "b": 17.14, "gamma": 90.0}}}, "values": {"mean_surface_energy_J_per_m2": null, "ionisation_energy_eV": null, "electron_affinity_eV": null}, "ground_state": {"method": "r²SCAN", "program": "our DFT code", "energy_above_hull_meV_per_atom": 32, "magnetic_order_without_4f_moments": "antiferromagnetic"}, "notes_on_the_results": {"notes": ["As cut, the slab has an electric field inside, from a polar cut or from charge that passes between its sides, and it wasn't relaxed. Another termination of this face needn't have one. Such a field tilts a slab's levels, and makes its energy depend on its thickness. So its figures are unreliable, and none is given as a value.", "The cut breaks 8.0 Nd–S (2.96 to 3.00 Å), 3.0 Cr–S (2.41 to 2.45 Å) and 2.0 Be–S (2.10 Å) bonds per nm², besides 1.0 Cr–Cr (3.03 Å) contacts, for the two new faces together.", "The remaining notes are on the crystal's structure and ground state.", "Without a U, the gap in r²SCAN of a compound with moments on an open d shell can be several times too narrow."], "on_the_method": {"known_error": "None applies, since it gives no value."}}, "run_times": {"this_property": ["The learned potential PET-OMat, first guess at the structure, which DFT may not use (24 atoms): 9 s on 4 vCPUs (AMD EPYC).", "The learned potential PET-OMat, screening and relaxations of candidate slabs, 6 runs: from 55 s (at most 96 atoms, 1 face) to 6.8 min (at most 96 atoms, 13 faces) on 16 vCPUs, summing to 16 min.", "Our DFT code, r²SCAN single point, 19 runs (spin-polarised): from 13 s (24 atoms, 36 k-points) to 6.5 min (120 atoms, 9 k-points, cell with vacuum) on 16 vCPUs (AMD EPYC), summing to 40 min.", "Our DFT code, r²SCAN single point (120 atoms, 25 k-points, spin-polarised, cell with vacuum): 13 min on 32 vCPUs (AMD EPYC).", "Our DFT code, r²SCAN relaxation in a fixed cell, 4 runs (spin-polarised, cell with vacuum): from 62 s (48 atoms, 6 k-points, 6 steps) to 4.0 min (120 atoms, 4 k-points, 6 steps) on 16 vCPUs (AMD EPYC), summing to 10 min.", "Our DFT code, r²SCAN single point with band energies, 3 runs (spin-polarised): from 12 s (24 atoms, 36 k-points, bands at 1 k-point) to 7.4 min (120 atoms, 9 k-points, bands at 14 k-points, cell with vacuum) on 16 vCPUs (AMD EPYC), summing to 11 min.", "Our DFT code, HSE06 single point with band energies (24 atoms, 36 k-points, bands at 1 k-point, spin-polarised): 12 min on 16 vCPUs (AMD EPYC).", "Our DFT code, HSE06 single point (48 atoms, 4 k-points, spin-polarised, cell with vacuum): 58 min on 16 vCPUs (AMD EPYC).", "Our DFT code, HSE06 single point (72 atoms, 4 k-points, spin-polarised, cell with vacuum): 62 min on 32 vCPUs (AMD EPYC).", "Together these used 79 vCPU-hours.", "These runs were for 5 cuts of its faces together."]}}